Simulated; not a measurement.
{"formula": "Ba5Tm8Zn4O21", "space_group": "I4/m", "property": "refractive index and optical absorption", "method": {"name": "r²SCAN by independent particles, moved to HSE06's gap, without excitons, local fields, phonons or spin–orbit coupling", "program": "our DFT code"}, "notes": ["The 4f electrons of Tm are held in the core, so every transition from or to them is missing, and the real crystal can absorb light below these onsets.", "Coordinates of k are in the reciprocal axes of the conventional cell.", "The remaining notes are on the crystal's structure and ground state.", "Tm is calculated as trivalent, with its 4f electrons held in the core, so their moment and levels are left out. Its PAW file is pslibrary's, regenerated with an added f projector that was set by agreement with VASP.", "Tm's empty 4f level may really lie below the conduction band, and narrow the gap.", "The gap in r²SCAN is usually too narrow, unless a real 4f level lies inside it."], "structure": {"cell": {"a": 13.587, "c": 5.64}, "sites": [["Ba", "2a", 0, 0, 0], ["Ba", "8h", 0.1402, 0.4637, 0], ["Tm", "8h", 0.1683, 0.7524, 0], ["Tm", "8h", 0.3579, 0.5881, 0], ["Zn", "8h", 0.0404, 0.2492, 0], ["O", "2b", 0, 0, 0.5], ["O", "8h", 0.0395, 0.6301, 0], ["O", "16i", 0.0486, 0.8228, 0.2508], ["O", "16i", 0.1484, 0.2569, 0.2489]], "relaxed_in": "r²SCAN", "starting_structure": "a measured one from the Crystallography Open Database"}, "values": {"refractive_index_at_long_wavelengths": 1.97, "electronic_permittivity": 3.88, "refractive_index_at_589_nm": 2.0, "refractive_index_at_589_nm_by_polarisation": {"across c": 2.01, "along c": 2.0}, "birefringence_at_long_wavelengths": 0.009, "birefringence_at_589_nm": 0.01, "abbe_number": 44, "onset_of_direct_absorption_at_1_per_μm_eV": 5.54, "onset_above_band_gap_eV": 0.58, "onset_of_direct_absorption_at_10_per_μm_eV": 6.1, "direct_absorption_at_589_nm_per_μm": 0, "efficiency_of_an_ideal_solar_cell_0.5_μm_thick_by_direct_absorption_percent": 0.0}, "ground_state": {"method": "r²SCAN", "program": "our DFT code", "energy_above_hull_meV_per_atom": 0, "magnetic_order_without_4f_moments": "none"}, "notes_on_the_results": {"notes": ["Every transition is moved up by 1.04 eV, which makes the least direct gap 5.03 eV, as in HSE06. The band gap in HSE06 is 4.96 eV, and without phonons nothing is absorbed between the two.", "The transition across r²SCAN's least direct gap, at the zone-boundary point k = (0.5, 0.5, 0), is forbidden or nearly so: its Kane energy 2|p|²/m is under 0.01 eV. The first transition at that point whose mean Kane energy is 1 eV or more lies 1.27 eV higher.", "Direct absorption that is under 1 per μm, but can still matter in a thick piece, begins at the least direct gap of 5.03 eV.", "Some polarisation reaches 1 per μm at 5.43 eV, and at 5.57 eV all of them do, a spread of 0.14 eV. By axis, it is first reached at 5.57 eV across c and 5.43 eV along c.", "Up to 12 eV, the mean ε₂, smoothed, has a peak of 5.4 at 9.3 eV.", "The onsets share the error of HSE06's gap. In our tests on crystals other than halides to which it gave 4 to 6 eV, HSE06 missed 14 measured band gaps by 0.4 eV on average, nearly always too narrow, and 28 edges of absorption by as much, either way."], "on_the_method": {"known_error": "We have no test with 4f electrons held in the core, and in our tests on 54 other crystals with direct gaps over 1.2 eV, it missed the refractive index measured below the gap by 3% on average."}}, "run_times": {"this_property": ["Our DFT code, HSE06 single point with band energies (38 atoms, 24 k-points, bands at 1 k-point): 6.6 min on 16 vCPUs (AMD EPYC).", "Our DFT code, r²SCAN single point with independent-particle optics, 2 runs (38 atoms, 45 k-points): 31 s (1 k-point for the optics, 130 empty bands) and 8.8 min (177 empty bands) on 16 vCPUs (AMD EPYC).", "Together these used 4.3 vCPU-hours."]}}